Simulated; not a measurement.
{"formula": "Zr2Pd4In3", "space_group": "P-3m1", "property": "electric field gradients and quadrupole couplings", "method": {"name": "r²SCAN", "program": "our DFT code", "known_error": "In our tests on 74 crystals, 83 quadrupole couplings of various elements lay typically 10% from the measured ones, and within 25% four times in five, though small ones can be far off."}, "notes": ["The gradients are for atoms at rest. Vzz is the tensor's principal value of largest size. A coupling is the size of eQVzz/h, for the isotope's tabulated quadrupole moment Q (Stone, IAEA, INDC(NDS)-0833, 2021). A site's number counts its element's sites in the structure's order.", "Spin–orbit coupling is left out, which can move the gradients at and beside In. In our tests it moved some heavy elements' by next to nothing, and Bi's in Bi₂Se₃ by over half."], "caution": "Some of these results are doubtful; see the notes after them.", "values": {"sites": {"Zr": {"Vzz_1e21_V_per_m2": 1.01, "asymmetry": 0.0, "isotope": "91Zr", "quadrupole_coupling_size_MHz": 4.28, "highest_NQR_line_MHz": 1.29}, "Pd1": {"Vzz_1e21_V_per_m2": -0.41, "asymmetry": 0.0, "isotope": "105Pd", "quadrupole_coupling_size_MHz": 6.51, "highest_NQR_line_MHz": 1.95}, "Pd2": {"Vzz_1e21_V_per_m2": 3.14, "asymmetry": 0.0, "isotope": "105Pd", "quadrupole_coupling_size_MHz": 50.1, "highest_NQR_line_MHz": 15.0}, "In1": {"Vzz_1e21_V_per_m2": 8.08, "asymmetry": 0.0, "Vzz_axis": "along c (towards a neighbouring Pd)", "isotope": "115In", "quadrupole_coupling_size_MHz": 151, "highest_NQR_line_MHz": 25.1}, "In2": {"Vzz_1e21_V_per_m2": -1.99, "asymmetry": 0.0, "Vzz_axis": "along c (towards a neighbouring Pd)", "isotope": "115In", "quadrupole_coupling_size_MHz": 37.1, "highest_NQR_line_MHz": 6.18}}}, "structure": {"cell": {"a": 4.672, "c": 8.775}, "sites": [["Zr", "2d", "1/3", "2/3", 0.2159], ["Pd", "2c", 0, 0, 0.3417], ["Pd", "2d", "1/3", "2/3", 0.9045], ["In", "1a", 0, 0, 0], ["In", "2d", "1/3", "2/3", 0.5849]], "relaxed_in": "r²SCAN", "starting_structure": "a calculated one from the Alexandria database"}, "ground_state": {"method": "r²SCAN", "program": "our DFT code", "energy_above_hull_meV_per_atom": 85, "magnetic_order": "none"}, "notes_on_the_results": {"notes": ["By Löwdin's projections, In1's p orbital along the axis of Vzz holds 0.79 electrons, and the two across it 0.87 each on average; In2's p orbital along the axis of Vzz holds 0.83 electrons, and the two across it 0.76 each on average. These counts move charge from anions to cations, so they compare only between sites with like neighbours, and to about 0.03 electron. In our tests an imbalance of under 0.2 electron followed the gradient poorly.", "The gradient at Pd1 and Pd2 is what is left of large parts that cancel. In our repeats of gradients over 0.3 × 10²¹ V/m² that passed our other checks, our DFT code's and VASP's sizes differed by over a quarter at 3 of 36 sites of Pd and 12 of 55 of Pt.", "At Zr, Pd1 and Pd2, a coarser mesh of k-points may change the gradient by up to a quarter, or by 0.04 × 10²¹ V/m² where it is small."]}, "run_times": {"this_property": ["Our DFT code, r²SCAN single point with electric field gradients, 2 runs (9 atoms): 16 s (1,536 k-points) and 55 s (3,000 k-points) on 16 vCPUs (Intel Xeon).", "Our DFT code, r²SCAN single point (9 atoms, 648 k-points): 45 s on 4 vCPUs (Intel Xeon).", "Together these used 22 vCPU-minutes."]}}